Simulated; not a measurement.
{"formula": "SrSb2Te4", "space_group": "Cmcm", "property": "refractive index and optical absorption", "method": {"name": "r²SCAN+rVV10 by independent particles, moved to HSE06's gap, without excitons, local fields, phonons or spin–orbit coupling", "program": "dft", "known_error": "In our test on PbTe, whose gap spin–orbit coupling nearly closes, this method falsely made it a solar cell of 28% efficiency."}, "notes": ["If p, d or f levels of Sb and Te form a band edge, spin–orbit coupling mixes them, which can shrink the spread between polarisations.", "Coordinates of k are in the reciprocal axes of the conventional cell.", "The remaining notes are on the crystal's structure and ground state.", "Without spin–orbit coupling, a narrow gap in r²SCAN+rVV10 of a compound of Sb, Te, Hg or Tl can be too wide as well as too narrow.", "With spin–orbit coupling a gap in r²SCAN+rVV10 is usually too narrow, so it needn't be nearer the real one than the gap without."], "caution": "Some of these results are doubtful; see the notes after them.", "values": {"refractive_index_at_long_wavelengths": 4.91, "electronic_permittivity": 24.1, "refractive_index_at_589_nm": 5.02, "refractive_index_at_589_nm_by_polarisation": {"along a": 4.24, "along b": 4.4, "along c": 6.37}, "birefringence_at_long_wavelengths": 0.965, "birefringence_at_589_nm": 2.131, "abbe_number": null, "onset_of_direct_absorption_at_1_per_μm_eV": 0.65, "onset_above_band_gap_eV": 0.14, "onset_of_direct_absorption_at_10_per_μm_eV": 1.08, "direct_absorption_at_589_nm_per_μm": 63, "efficiency_of_an_ideal_solar_cell_0.5_μm_thick_by_direct_absorption_percent": 14.0}, "structure": {"cell": {"a": 4.39, "b": 14.33, "c": 15.15}, "sites": [["Sr", "4c", 0, 0.1103, 0.25], ["Sb", "8f", 0, 0.3655, 0.0685], ["Te", "4a", 0, 0, 0], ["Te", "4c", 0, 0.4453, 0.25], ["Te", "8f", 0, 0.2728, 0.615]], "relaxed_in": "r²SCAN+rVV10", "starting_structure": "a calculated one from the Alexandria database"}, "ground_state": {"method": "r²SCAN+rVV10", "program": "dft", "energy_above_hull_meV_per_atom": 84, "magnetic_order": "none"}, "notes_on_the_results": {"notes": ["Spin–orbit coupling takes much of HSE06's gap, so this spectrum, which lacks it, may be far from the real one.", "Every transition is moved up by 0.17 eV, which makes the least direct gap 0.51 eV, as in HSE06. That is also its band gap.", "The transition across r²SCAN+rVV10's least direct gap, at the zone-boundary point k = (0, 1, 0), is allowed: its Kane energy 2|p|²/m is 1.77 eV, as a mean over polarisations (0.00 along a, 2.5 along b and 2.8 along c). That is summed over the 2 transitions within about 0.03 eV of the lowest. Another strong transition lies only 0.09 eV higher, and isn't counted.", "Some polarisation reaches 1 per μm at 0.62 eV, and at 0.75 eV all of them do, a spread of 0.13 eV. By axis, it is first reached at 0.62 eV along a, 0.69 eV along b and 0.75 eV along c.", "Up to 8 eV, the mean ε₂, smoothed by 0.1 eV, has a peak of 33 at 2.5 eV.", "Light of 589 nm lies above the direct gap, so the index there is the real part of a complex one, which we haven't tested and which can change fast with the wavelength. The mean index doesn't rise from 656 nm to 486, where it is 5.57 and 4.32, so it has no Abbe number.", "Sunlight (AM1.5G) offers 66.6 mA/cm² above the band gap of 0.51 eV, of which a film 500 nm thick on a mirror, with no reflection at its front, absorbs 61.8. With only the radiative loss of a perfect absorber with that gap, a film's efficiency would be 14.0%.", "Spin–orbit coupling, which is left out, narrows the least direct gap by 0.42 eV, and may move the onsets by as much. A solar cell's efficiency could be far from this one.", "Spin–orbit coupling may invert these bands, which would make this spectrum's edge false.", "The onsets share the error of HSE06's gap. In our tests on 27 semiconductors to which it gave under 1 eV, HSE06 missed the measured gap by 0.2 eV on average."]}, "run_times": {"this_property": ["HSE06 single point with band energies (14 atoms, 48 k-points, bands at 1 k-point): 35 s on 32 vCPUs (AMD EPYC).", "r²SCAN+rVV10 single point with independent-particle optics (14 atoms, 80 k-points, 40-point k-mesh for the optics, 196 bands, k·p interpolation between the k-points): 2.1 min on 4 vCPUs (AMD EPYC).", "r²SCAN+rVV10 single point with independent-particle optics (14 atoms, 80 k-points, 1 k-point for the optics, 29 empty bands): 62 s on 4 vCPUs (AMD EPYC).", "Together these used 31 vCPU-minutes."]}}